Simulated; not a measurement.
{"formula": "YAuGa", "space_group": "C2/m", "property": "orbital make-up of the electronic states", "method": {"name": "r²SCAN, with Löwdin's projections of the states", "program": "our DFT code", "known_error": "In our tests on 61 crystals, our DFT code and VASP agreed within 0.05 eV on a centre and 1 point on a share nine times in ten, but another choice of orbitals often changes a share by 10 to 60% of itself, and typically moves a centre by 0.1 eV, or by 0.3 for an early metal's d and 0.7 for a metal's p."}, "notes": ["Our DFT code projects the states on free atoms' orbitals, made orthogonal by Löwdin's method, and our own script averages over energy, so counts and shares are approximate.", "A shell's centre is the mean energy of the middle 80% of its filled states, over all its element's atoms, and its marks are the means around their 10% and 90% points. Its count includes its share of the bonds, so a formally empty shell has one too.", "Energies are from the Fermi level, and states are counted down to −12 eV, or −17 for Y 4d, Ga 4s and Ga 4p. A shell may have gaps between its marks, so its centre is a mean and needn't be a level. Weight in a distant band can pull a mark far out, and the centre too.", "Densities of states are of both spins, and are converged to about 5%, except beside narrow peaks and in dips. Those at the Fermi level are averaged over about 0.1 eV, so beside a steep edge they take in its tail.", "The rest of the states lies in shells that aren't named, such as most elements' outer s, or in no orbital, as between the atoms. Most metals' empty p shells aren't projected on, so their neighbours' counts and shares take in part of that weight.", "The d shell of Y is wide enough to take in part of the neighbours' states, so its weight in the filled states and at the Fermi level can be too high.", "These states are calculated without spin–orbit coupling, which would split Au 5d."], "caution": "The crystal's structure or ground state is in some doubt; see the notes after the results.", "structure": {"cell": {"a": 10.456, "b": 4.459, "c": 7.13, "beta": 131.86}, "sites": [["Y", "4i", 0.0371, 0, 0.297], ["Au", "4i", 0.3229, 0, 0.2831], ["Ga", "4i", 0.3422, 0, 0.8945]], "relaxed_in": "r²SCAN", "starting_structure": "a calculated one from the Materials Project"}, "values": {"filled_shells": {"Y 4d": {"electrons_per_atom": 2.0, "centre_eV": -2.56, "lower_mark_eV": -6.6, "upper_mark_eV": -0.3}, "Au 5d": {"electrons_per_atom": 9.5, "centre_eV": -5.11, "lower_mark_eV": -6.1, "upper_mark_eV": -3.9}, "Ga 4s": {"electrons_per_atom": 1.2, "centre_eV": -6.71, "lower_mark_eV": -8.9, "upper_mark_eV": -2.1}, "Ga 4p": {"electrons_per_atom": 2.6, "centre_eV": -2.71, "lower_mark_eV": -6.5, "upper_mark_eV": -0.5}}, "states_at_the_fermi_level_per_eV_per_atom": 0.33, "mean_states_per_eV_per_atom_in_ranges_from_the_fermi_level": {"−1.5 to 0 eV": 0.55, "−0.3 to 0 eV": 0.4, "0 to 0.3 eV": 0.33, "0 to 1.5 eV": 0.46}, "shares_at_the_fermi_level_percent": {"Y 4d": 52, "Ga 4p": 30, "Au 5d": 6, "Ga 4s": 2, "the rest": 10}, "states_at_the_fermi_level_per_eV_per_atom_of_its_element": {"Y 4d": 0.51, "Au 5d": 0.063, "Ga 4s": 0.024, "Ga 4p": 0.3}}, "ground_state": {"method": "r²SCAN", "program": "our DFT code", "energy_above_hull_meV_per_atom": 31, "magnetic_order": "none"}, "notes_on_the_results": {"notes": ["Within 1.5 eV of the Fermi level the density of states, per eV and atom and averaged over about 0.1 eV, is highest (0.83) at +0.90 eV. It stays above half of that from +0.68 to +1.38 eV. Within 1.5 eV of the Fermi level it is lowest (0.33) at +0.10 eV.", "The remaining notes are on the crystal's structure and ground state.", "The crystal lies 31 meV per atom above another structure of this formula, one built by analogy with a form of CeAgGa, in space group Imm2."]}, "run_times": {"this_property": ["Our DFT code, r²SCAN single point with density of states (6 atoms, 9×9×9 k-mesh, 17×17×17 k-mesh for the density of states): 42 s on 16 vCPUs (AMD EPYC)."]}}